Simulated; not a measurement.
{"formula": "CrPdPt2", "space_group": "P4/mmm", "property": "magnetocrystalline anisotropy and orbital moments", "method": {"name": "r²SCAN with spin–orbit coupling, in the projected form, by second variation, summed by tetrahedra", "program": "dft", "known_error": "On 20 ferromagnetic metals in our tests, given their measured structures and orders, it had the measured easy direction for 16 and the anisotropy constant within a factor of two for 10, but another order can reverse its sign. r²SCAN has no unique form for spins that can tilt. On 60 random magnets with small cells, in the DFT code but with smearing, older PAW data and coarser k-meshes, the spin–orbit part in its multicollinear form, which we trust less, differed from the projected form's by a median of 21%, and had the other sign for 6. In the projected form, second variation came within 10% of self-consistent runs for 56 of the 58 of those that had both."}, "notes": ["In the calculated order, spins are opposed in all of the Cr–Cr pairs at 3.90 Å and in none at 5.52 Å. The real crystal's pattern can be another.", "With so heavy an element, second variation can be a third off a self-consistent result.", "The anisotropy is for 0 K, and includes the dipolar energy. We haven't tested the orbital moments against measurements.", "The remaining notes are on the crystal's structure and ground state.", "r²SCAN puts the magnetic metals Cr, Fe and Co too low in energy beside many of their compounds, so one that has been made can seem unstable, most of all where that element is among its competing phases.", "r²SCAN can give a metal moments that are too large, or that the real one lacks, and can choose the wrong order."], "values": {"anisotropy_constant_MJ_per_m3": 4.44, "anisotropy_energy_meV_per_magnetic_atom": 1.6, "easy_axis": "c", "direction_is_clear_of_the_k_point_error": true, "orbital_moments_μB": {"spins along c": {"Cr": 0.047}, "spins along a": {"Cr": 0.073}}}, "structure": {"cell": {"a": 3.898, "c": 3.904}, "sites": [["Cr", "1a", 0, 0, 0], ["Pd", "1c", 0.5, 0.5, 0], ["Pt", "2e", 0, 0.5, 0.5]], "relaxed_in": "r²SCAN", "starting_structure": "a calculated one from the Alexandria database"}, "ground_state": {"method": "r²SCAN", "program": "dft", "energy_above_hull_meV_per_atom": 24, "magnetic_order": "antiferromagnetic"}, "notes_on_the_results": {"notes": ["Spin–orbit coupling is added to the collinear state by second variation. In r²SCAN the spin moments within atomic spheres are Cr ±3.32 μB.", "The easy axis is c. Spins at right angles to it, along a, cost 1.65 meV per magnetic atom more, so K = 4.44 MJ/m³, to within about 0.34 from the k-points and how they are summed.", "In meV per magnetic atom, the energy along a less that along c is made of +1.52 from spin–orbit coupling in second variation with smearing, +0.12 from removing the smearing and +0.00 from the dipolar fields between the atoms (without a sample's shape). Half the change in each element's spin–orbit energy is Cr −0.02, Pd −0.28, Pt +1.57. That splits what two elements cause together equally between them, and would add up to the first part if second order were exact.", "Orbital moments are means over a site's atoms, projected on orthogonalised (Löwdin) atomic orbitals, in second variation, and positive where parallel to the atom's spin.", "The dipolar part is summed over the spin density of the run without spin–orbit coupling. It leaves out each atom's field on itself, taking an atom to be all the points that lie nearest to it.", "In its projected form, r²SCAN sees the spin density only along the direction that is being tested, so a tilt of the spins away from that direction has no exchange field.", "The finest k-mesh has 9,261 points. The directions' energies are summed on it by tetrahedra, which have no smearing but converge more slowly with the k-mesh. The density, the spin and orbital moments and the elements' shares have a Gaussian smearing of 0.1 eV. The PAW data and the cutoff, of 627 eV, are the defaults of the DFT code."]}, "run_times": {"this_property": ["r²SCAN single point (8 atoms, 7×7×7 k-mesh, spin-polarised): 35 s on 4 vCPUs (Intel Xeon).", "NumPy and SciPy, dipolar sum over the spin density: 7 s on 4 vCPUs (Intel Xeon).", "r²SCAN single point with force-theorem magnetic anisotropy, continued from the converged state, 2 runs (8 atoms, 7×7×7 k-mesh, spin-polarised): 6.2 min (14×14×14 k-mesh for the non-self-consistent bands) and 12 min (21×21×21 k-mesh for the non-self-consistent bands) on 4 vCPUs (Intel Xeon).", "Together these used 77 vCPU-minutes."]}}